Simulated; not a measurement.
{"formula": "Mn3FeNb8O24", "space_group": "P2", "property": "relaxed structure and formation energy", "method": {"name": "r²SCAN+U (U = 1.7 eV on Mn and 2.5 eV on Fe)", "program": "dft", "known_error": "On oxides and halides with a U in our tests, it missed measured formation enthalpies by 0.03 eV per atom and volumes by 1% on average. Its competing phases and elements may have used one too. Put on one zero, their energies agreed within 0.13 meV per atom in nine of ten, but about one magnetic run in fifty ended in another state."}, "notes": ["A learned potential took the relaxation's first steps, and DFT finished it. No distortion of lower symmetry was looked for, except any that an order of spins or orbitals brings, so the crystal may be unstable against one.", "The hull is built from a list of measured and predicted phases of these elements, in the same method. Most of those were relaxed by a learned potential and then loosely by DFT, which in a few left the potential's cell as it was.", "The energies of the metals with a U, and of O₂, F₂ and Cl₂, each have a shift that is fitted to measured formation enthalpies.", "A label such as Mn1 counts that element's sites, in the structure's order.", "The formation energy is relative to Mn's fitted energy, Fe's fitted energy, bcc Nb and O₂'s fitted energy.", "Our list of phases has no other structure of this formula, so none was compared.", "The relaxed crystal is itself among the listed phases, one from the Materials Project.", "In our tests on oxides, the gap in r²SCAN with a U missed measured ones by 0.5 eV on average, and was about as often too wide as too narrow.", "r²SCAN+U can choose the wrong magnetic order, or give one to a crystal that really has none."], "caution": "Some of these results are doubtful; see the notes after them.", "structure": {"cell": {"a": 5.072, "b": 5.781, "c": 14.413, "beta": 90.27}, "sites": [["Mn", "1a", 0, 0, 0], ["Mn", "1b", 0, 0.4931, 0.5], ["Mn", "1c", 0.5, 0.6436, 0], ["Fe", "1d", 0.5, 0.1491, 0.5], ["Nb", "2e", 0.0032, 0.0027, 0.6604], ["Nb", "2e", 0.0065, 0.5037, 0.8374], ["Nb", "2e", 0.4955, 0.6388, 0.3392], ["Nb", "2e", 0.4939, 0.1388, 0.163], ["O", "2e", 0.1535, 0.7052, 0.918], ["O", "2e", 0.1555, 0.2024, 0.5812], ["O", "2e", 0.1671, 0.1937, 0.2456], ["O", "2e", 0.1674, 0.6943, 0.2569], ["O", "2e", 0.1836, 0.7201, 0.5979], ["O", "2e", 0.1882, 0.2226, 0.9008], ["O", "2e", 0.3115, 0.421, 0.0992], ["O", "2e", 0.3183, 0.9212, 0.4036], ["O", "2e", 0.3324, 0.9481, 0.7437], ["O", "2e", 0.3335, 0.4492, 0.7548], ["O", "2e", 0.3462, 0.9382, 0.0821], ["O", "2e", 0.3508, 0.435, 0.4195]], "relaxed_in": "r²SCAN+U (U = 1.7 eV on Mn and 2.5 eV on Fe)", "before_relaxation": {"source": "a calculated one from the Materials Project", "space_group": "P2", "cell": {"a": 5.144, "b": 5.886, "c": 14.592, "beta": 90.15}, "sites": [["Mn", "1a", 0, 0, 0], ["Mn", "1b", 0, 0.4967, 0.5], ["Mn", "1c", 0.5, 0.6476, 0], ["Fe", "1d", 0.5, 0.1546, 0.5], ["Nb", "2e", 0.007, 0.0051, 0.6608], ["Nb", "2e", 0.0084, 0.5049, 0.8376], ["Nb", "2e", 0.4914, 0.6429, 0.3385], ["Nb", "2e", 0.4918, 0.1423, 0.1627], ["O", "2e", 0.1543, 0.706, 0.9188], ["O", "2e", 0.1587, 0.2037, 0.5806], ["O", "2e", 0.1609, 0.1957, 0.2451], ["O", "2e", 0.1619, 0.6962, 0.2565], ["O", "2e", 0.1875, 0.7216, 0.5984], ["O", "2e", 0.1896, 0.2237, 0.9013], ["O", "2e", 0.3103, 0.4247, 0.0988], ["O", "2e", 0.3143, 0.9258, 0.4029], ["O", "2e", 0.3378, 0.9519, 0.7441], ["O", "2e", 0.339, 0.4528, 0.7552], ["O", "2e", 0.3456, 0.9416, 0.0812], ["O", "2e", 0.3478, 0.4397, 0.4194]]}}, "values": {"formation_energy_eV_per_atom": -2.824, "energy_above_hull_meV_per_atom": 1, "band_gap_eV": 2.06, "gap_is_direct": false, "least_direct_gap_eV": 2.07, "density_g_per_cm3": 5.3, "volume_Å3_per_atom": 11.74, "magnetic_order": "ferrimagnetic", "kind_of_order_is_decided_in_this_method": false, "net_moment_μB_per_formula_unit": 1.0, "dimensions_of_bonding": 3, "is_polar": true, "nearest_neighbours_Å": {"Nb–O": 1.8, "Fe–O": 2.12, "Mn–O": 2.14}, "neighbours": {"Mn1, Mn2 and Mn3": "6 O at 2.14 to 2.22 Å [MnO₆ octahedron, angles 80 to 107°]", "Fe": "6 O (2 at 2.12, 2 at 2.13 and 2 at 2.16 Å) [FeO₆ octahedron, angles 80 to 103°]", "Nb1, Nb2, Nb3 and Nb4": "6 O at 1.80 to 2.33 Å [NbO₆ octahedron, uneven bonds, angles 75 to 106°]", "O1 and O11": "1 Nb at 1.80 Å and 2 Mn at 2.14 to 2.22 Å", "O2 and O12": "1 Nb at 1.80 to 1.81 Å, 1 Fe at 2.13 to 2.16 Å and 1 Mn at 2.16 to 2.19 Å", "O3, O4 and O10": "3 Nb (2 at 1.95 to 2.07 and 1 at 2.31 to 2.33 Å, the nearest two 132° apart)", "O5, O6 and O7": "2 Nb at 1.92 to 2.09 Å and 1 Mn at 2.14 to 2.15 Å", "O8": "2 Nb at 1.93 and 2.08 Å and 1 Fe at 2.12 Å", "O9": "3 Nb (1 at 1.95, 1 at 2.08 and 1 at 2.32 Å)"}, "shortest_distances_of_other_pairs_Å": {"Mn–Fe": 3.22, "Mn–Mn": 3.27, "Nb–Nb": 3.29, "Mn–Nb": 3.52, "Fe–Nb": 3.53}, "lowest_mixture_of_other_formulas": [{"formula": "MnNb2O6", "space_group": "Pbcn", "share_of_atoms": 0.75, "formation_energy_eV_per_atom": -2.861, "structure_is_from": "the Materials Project"}, {"formula": "FeNb2O6", "space_group": "Pbcn", "share_of_atoms": 0.25, "formation_energy_eV_per_atom": -2.718, "structure_is_from": "the Materials Project"}], "energy_above_that_mixture_meV_per_atom": 1}, "notes_on_the_results": {"notes": ["Through their 6 O, Mn1 and Mn3 each share edges with 2 Mn, and corners with 8 Nb. Through its 6 O, Mn2 shares edges with 2 Fe, and corners with 8 Nb. Through its 6 O, Fe shares edges with 2 Mn, and corners with 8 Nb. Through their 6 O, Nb1 and Nb3 each share edges with 2 Nb, and corners with 2 Mn, 2 Fe and 4 Nb (Nb–O–Nb 128 to 132°). Through their 6 O, Nb2 and Nb4 each share edges with 2 Nb, and corners with 4 Mn and 4 Nb (Nb–O–Nb 128 to 132°).", "The magnetic order is undecided, since the lowest states are too close to rank with confidence.", "The gap depends on the order: in r²SCAN+U and on the same k-points, another state, with opposed spins and no net moment, has a gap that is 0.05 eV wider.", "Occupations of the d shells' natural orbitals, out of 1 for each spin, with U = 2.5 eV on Fe and 1.7 eV on Mn: Mn1, majority 1.00, 0.99 × 2, 0.97 × 2 and minority 0.09, 0.08, 0.03 × 2, 0.02; Mn2, majority 0.99 × 3, 0.97 × 2 and minority 0.09 × 2, 0.03 × 2, 0.02; Mn3, majority 1.00, 0.99 × 2, 0.97 × 2 and minority 0.09, 0.08, 0.03 × 2, 0.02; Fe, majority 1.00 × 2, 0.99, 0.98 × 2 and minority 0.97, 0.10, 0.09, 0.03 × 2.", "The electrons with a U may settle in several states, and this is the lowest that a search found in this cell.", "The band gap is indirect, from the zone-boundary point k = (0, 0.5, 0.5) to a point near k = (0.03, 0, 0.35). Both edges of the gap belong to the majority spin. The least direct gap within one spin lies at a point near k = (0, 0, 0.33). Here k is in the reciprocal axes of the conventional cell."]}, "run_times": {"relaxation_and_ground_state": ["The learned potential PET-OMat, first guess at the structure, which DFT may not use (36 atoms): 13 s on 4 vCPUs (AMD EPYC).", "r²SCAN+U single point, 44 runs (spin-polarised): from 16 s (36 atoms, 24 k-points) to 11 min (72 atoms, 48 k-points) on 16 vCPUs (AMD EPYC), summing to 61 min.", "r²SCAN+U single point, 2 runs (36 atoms, 12 k-points, spin-polarised, light settings): 30 to 38 s each on 4 vCPUs (AMD EPYC).", "r²SCAN+U search for the lowest filling of the orbitals, 2 runs (36 atoms, 9 k-points, spin-polarised, light settings): 62 s to 16 min each on 4 vCPUs (AMD EPYC).", "r²SCAN+U relaxation (36 atoms, 24 k-points, spin-polarised, 7 steps): 57 s on 16 vCPUs (AMD EPYC).", "r²SCAN+U single point with band energies, 3 runs (36 atoms, 96 k-points, spin-polarised): from 71 s (bands at 10 k-points) to 1.9 min (bands at 58 k-points) on 16 vCPUs (AMD EPYC), summing to 4.8 min.", "Together these used 19 vCPU-hours."]}}